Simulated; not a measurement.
{"formula": "Ag2SeO4", "space_group": "Fddd", "property": "relaxed structure and formation energy", "method": {"name": "r²SCAN", "program": "dft", "known_error": "On oxides and halides in our tests, it missed measured formation enthalpies by 0.07 eV per atom and volumes by 1% on average. Its competing phases and elements may have used any of our builds. Put on one zero, their energies agreed within 0.13 meV per atom in nine of ten, but about one magnetic run in fifty ended in another state."}, "notes": ["A learned potential took the relaxation's first steps, and DFT finished it. No distortion of lower symmetry was looked for, except any that an order of spins or orbitals brings, so the crystal may be unstable against one.", "The hull is built from a list of measured and predicted phases of these elements, in the same method. Most of those were relaxed by a learned potential and then loosely by DFT, which in a few left the potential's cell as it was.", "In our tests the cohesive energies of 22 transition metals missed by 0.4 eV per atom on average, and a compound carries its elements' errors in proportion.", "The formation energy is relative to fcc Ag, trigonal Se and O₂ molecules.", "r²SCAN puts Cu's and Ag's filled d levels too high, so such a compound's gap is typically 0.8 to 1.5 eV too narrow, and can close."], "caution": "Some of these results are doubtful; see the notes after them.", "values": {"formation_energy_eV_per_atom": -0.54, "energy_above_hull_meV_per_atom": 0, "cohesive_energy_eV_per_atom": 3.34, "band_gap_eV": 0.91, "gap_is_direct": false, "least_direct_gap_eV": 1.11, "density_g_per_cm3": 5.77, "volume_Å3_per_atom": 14.74, "magnetic_order": "none", "dimensions_of_bonding": 3, "is_polar": false, "nearest_neighbours_Å": {"Se–O": 1.66, "Ag–O": 2.35}, "neighbours": {"Ag": "6 O (2 at 2.35, 2 at 2.50 and 2 at 2.70 Å) and 2 Ag at 3.13 Å", "Se": "4 O at 1.66 Å [SeO₄ tetrahedron]", "O": "1 Se at 1.66 Å and 3 Ag (1 at 2.35, 1 at 2.50 and 1 at 2.70 Å)"}, "lowest_mixture_of_other_formulas": [{"formula": "Ag2SeO3", "space_group": "P2_1/c", "share_of_atoms": 0.857, "formation_energy_eV_per_atom": -0.561, "structure_is_from": "the Materials Project"}, {"formula": "O2", "space_group": "C2/m", "share_of_atoms": 0.143, "formation_energy_eV_per_atom": -0.028, "structure_is_from": "the Materials Project"}], "energy_above_that_mixture_meV_per_atom": -55}, "measured": ["Measured at an unlisted temperature: a = 6.053 Å, b = 10.390 Å and c = 13.000 Å (Zeitschrift für Naturforschung B 58, 1091, 2003; COD 7209359). The relaxed volume is 1.0% larger. In the measured cell, the relaxed fractional coordinates put every atom within 0.22 Å of its measured place.", "The measured enthalpy of formation is −0.623 eV per atom, taken here to be of the form with space group Fddd (quoted from Dean, Lange's Handbook of Chemistry, 1979).", "A measured enthalpy of formation is usually for about 298 K, and from the elements in their standard states. It includes zero-point motion and the heat that the compound and its elements take up from 0 K, which a calculated formation energy leaves out.", "Measured: formation enthalpy -420.5 kJ/mol (compiled standard enthalpy of formation).", "Measured: formation enthalpy -420.5 kJ/mol (298 K).", "Measured: formation enthalpy -420.5 kJ/mol, or -0.6226 eV/atom (compiled standard enthalpy of formation).", "Measured: volume 14.60 Å³/atom (diffraction)."], "structure": {"origin_choice": 2, "cell": {"a": 5.818, "b": 11.063, "c": 12.824}, "sites": [["Ag", "16f", 0.125, 0.427, 0.125], ["Se", "8a", 0.125, 0.125, 0.125], ["O", "32h", 0.0347, 0.2856, 0.4492]], "relaxed_in": "r²SCAN", "before_relaxation": {"source": "a measured one from the Crystallography Open Database", "space_group": "Fddd", "origin_choice": 2, "cell": {"a": 6.053, "b": 10.39, "c": 13}, "sites": [["Ag", "16f", 0.125, 0.4475, 0.125], ["Se", "8a", 0.125, 0.125, 0.125], ["O", "32h", 0.029, 0.2804, 0.4467]]}}, "notes_on_the_results": {"notes": ["Its cell's b ends 6% longer than in the measured structure from which it began, which is beyond the usual error.", "Through its 6 O, Ag shares edges with 4 Ag and 1 Se, and corners with 4 Ag (Ag–O–Ag 125°) and 4 Se. Through its 4 O, Se shares edges with 2 Ag, and corners with 8 Ag.", "Learned potentials relaxed some other structures of this formula and put them higher, and DFT didn't calculate them. The nearest is in space group P2_1/c, and is estimated to lie about 75 meV per atom higher.", "The relaxed crystal is itself among the listed phases, one from the Materials Project, and the Materials Project or the COD lists a sample in its space group.", "No lower state came from starting with parallel or opposed spins.", "The band gap is indirect, from a point near k = (0, 0, 0.8) to Γ. The least direct gap lies at Γ. Here k is in the reciprocal axes of the conventional cell."]}, "run_times": {"relaxation_and_ground_state": ["r²SCAN single point, 5 runs (14 atoms): from 8 s (75 k-points, light settings) to 20 s (240 k-points) on 4 vCPUs (Intel Xeon), summing to 75 s.", "r²SCAN relaxation, 2 runs (14 atoms): 5 s (96 k-points, 2 steps) and 16 s (5×5×5 k-mesh, 8 steps) on 16 vCPUs.", "r²SCAN single point with band energies (14 atoms, 108 k-points, bands at 125 k-points): 11 s on 16 vCPUs (AMD EPYC).", "r²SCAN single point with band energies (14 atoms, 108 k-points, bands at 12 k-points): 15 s on 4 vCPUs (Intel Xeon).", "Together these used 15 vCPU-minutes."]}}